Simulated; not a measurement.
{"film": "amorphous Ga–Zn oxide (Ga:Zn = 1:1)", "defect": "one added H", "method": "Plane-wave PAW DFT in VASP 6.6.1, with the potentials In_d, Ga_d_GW, Zn, O and H, at 450 eV, in a periodic amorphous cell of about 72 metal atoms, made self-consistent at the one k-point (¼, ¼, ¼). Each run begins with a rough one in PBEsol, which in a charged cell gives a BRMIX warning, as it starts from neutral atoms. Every run is a single point at a structure that r²SCAN relaxed in our DFT code, in a cell that a learned potential had quenched. A defect's structure is a minimum from a search about one site. It needn't be the lowest there, nor its charge the stable one. The cell has one defect for about 100 O, and a uniform background cancels any charge. Its O are matched to the perfect film's by the least movement, which also names any vacant site, and a distance from the defect is from the nearest of that site and its H. r²SCAN and LAK are meta-GGAs, and HSE06 is a screened hybrid. A quadrupole coupling, as NMR sees it, is C_Q = eQV_zz/h, where V_zz is the largest principal value in size of the electric field gradient at the nucleus, with the atoms at rest and no spin. η is that tensor's asymmetry, from 0 to 1, and near 1 the sign of C_Q means little. Q is 2.85783 for ²H, −25.58 for ¹⁷O, 772 for ¹¹⁵In, 107 for ⁷¹Ga and 122 for ⁶⁷Zn, in mb (Pyykkö, Mol. Phys. 116, 1328, 2018), the last good to 8%. The cores are frozen, so their polarisation is left out. The atoms described are any H, any hydroxyl's O, the nearest metal to any H on metal and, where electrons are trapped, the nearby metal or pair of metals whose spheres gain most s electrons in r²SCAN. Beside an H, those must also match the metals that hold the electrons in our DFT code. If that leaves no O or no metal, the most changed one is added, which is that within 4 Å whose 1s level the defect moves most, up or down. In, Ga and Zn count as bonded to O within 2.65, 2.35 and 2.5 Å, and to H within 2.45, 2.2 and 2.25, and H to O within 1.3.", "film's_making": "The film is modelled by 8 cubic, periodic and stoichiometric cells of 162 atoms, with no surface and no hydrogen of their own. A learned potential cooled each from a melt, at 10 K/ps from 1,900 to 700 K, at no pressure. r²SCAN relaxed the cells to zero pressure, though a cube keeps a shear stress of about 1 GPa, and aged them: it put a vacancy (neutral, and +2) or a proton at each O, or a hydride beside each metal atom, relaxed, undid that and relaxed again, and kept any form that was over 0.04 eV lower with no O–O or metal–metal bond. A wider search can still find lower ones. A sputtered or ALD film isn't made so, and its structure may differ.", "known_errors": "Against PySCF's r²SCAN with all electrons in 11 small molecules, the gradients at In, Ga and Zn were on average 10 to 12% too small with the usual potentials, and 2 to 4% with semicore ones, which free the next s and p shells. With either they were about 4% too small at O, and 3% too large at H. In four cells of amorphous InGaZnO₄, semicore potentials raised In's by 10%, Ga's by 9% and Zn's by 4%. No value here is corrected for that. In five defects' cells with the usual potentials, a cutoff of 600 eV or four k-points moved an element's in r²SCAN by under 1% on average. No larger cell was tried, and no second code has repeated a film.", "lab_check": "Against seven measured couplings of Zn, Ga and O in crystalline oxides and hydroxides, r²SCAN's median miss was 20%, which misses our bar of 15%, LAK's 20% and HSE06's 18%. r²SCAN's were 20 to 26% too small at three Ga, 43% at the one Zn, and up to 17% too large at three O. With semicore potentials, which we tried afterwards, its median miss was 18%. We found none at In or H, or in a film.", "series": "Quadrupole couplings: added H atoms in amorphous Ga–Zn oxide (Ga:Zn = 1:1)", "cell": {"name": "cell 8, site 98", "atoms_with_no_defect": "Ga36 Zn36 O90", "side_Å": 12.65, "film's_density_g/cm³": 5.17}, "charge": "−1", "hydrogen_is": "H on metal", "atoms_within_4_Å_of_the_defect_or_described_below,_by_their_numbers_in_this_cell,_xyz_in_Å": "H 162: 0.00 0.00 0.00; Zn 41: -0.30 -1.61 -0.16; Ga 6: -0.58 0.71 1.51; Zn 38: -1.25 1.59 -1.29; O 139: 1.08 1.70 1.41; O 119: 0.47 1.21 -2.11; O 137: -0.34 -1.01 2.27; O 147: -2.14 1.26 0.53; O 128: 0.29 -1.79 -2.01; O 98: -2.27 -1.85 0.07; Ga 31: -0.15 -0.31 -2.96; O 111: -1.86 0.11 -2.44; Zn 59: 2.50 0.45 1.85; O 123: 2.61 -1.40 1.10; O 142: 0.36 -3.41 0.52; Zn 51: -3.47 -0.23 0.14; Zn 40: -2.01 -2.02 2.07; O 85: -1.18 1.48 3.17; O 144: -1.35 3.47 -0.96; Ga 5: 1.89 -3.07 1.47; Ga 28: 1.74 2.38 -2.57", "about_this_form": ["This form came from a search for H on metal, which usually isn't the lowest at this charge: in r²SCAN a hydroxyl beside a metal–metal bond is often lower."], "nuclei": [{"nucleus": "²H of atom 162", "is": "an H on metal", "neighbours_(and_how_many_O_each_metal_has)": "Zn at 1.64 Å (3 O), Ga at 1.77 Å (4 O); nearest O at 2.46 and 2.48 Å", "C_Q_MHz": {"r²SCAN": 0.054, "LAK": 0.056, "HSE06": 0.056}, "η": {"r²SCAN": 0.52, "LAK": 0.53, "HSE06": 0.51}}, {"nucleus": "¹⁷O of atom 137", "is": "the most changed O within 4 Å", "neighbours_(and_how_many_O_each_metal_has)": "Ga at 1.90 Å (4 O), Zn at 1.95 Å (5 O), Zn at 1.96 Å (4 O)", "from_the_defect_Å": 2.51, "in_the_perfect_film": "Ga at 1.85 Å (4 O), Zn at 2.03 Å (4 O), Zn at 2.04 Å (4 O), Zn at 2.38 Å (5 O)", "moved_from_there_Å": 0.45, "in_the_perfect_film_in_r²SCAN": {"C_Q_MHz": 2.3, "η": 0.9}, "C_Q_MHz": {"r²SCAN": 4.3, "LAK": 4.1, "HSE06": 4.45}, "η": {"r²SCAN": 0.21, "LAK": 0.22, "HSE06": 0.21}}, {"nucleus": "⁶⁷Zn of atom 41", "is": "the nearest metal to an H on metal", "neighbours": "O at 1.95, 1.99 and 2.04 Å; H at 1.64 Å; nearest metal Zn at 2.84 Å", "from_the_defect_Å": 1.64, "in_the_perfect_film": "O at 1.90, 1.98, 2.01 and 2.04 Å; nearest metal Zn at 2.73 Å", "moved_from_there_Å": 0.19, "in_the_perfect_film_in_r²SCAN": {"C_Q_MHz": 20.9, "η": 0.96}, "C_Q_MHz": {"r²SCAN": 16.8, "LAK": 17.2, "HSE06": 17.3}, "η": {"r²SCAN": 0.26, "LAK": 0.28, "HSE06": 0.3}}], "other_atoms_within_4_Å": {"columns": "the atom (and its neighbours), its distance from the defect in Å, C_Q in MHz in the perfect film in r²SCAN, the same here in r²SCAN, LAK and HSE06, and η here in r²SCAN", "rows": ["Ga 6 (4 O and 1 H, was 4 O) 1.77 8.6 8.8 8.9 9.0 0.19", "Zn 38 (4 O) 2.40 28.5 32.2 32.7 32.6 0.49", "O 139 (Ga2Zn) 2.46 5.38 5.25 5.00 5.36 0.72", "O 119 (Ga2Zn) 2.48 3.77 4.53 4.13 4.73 0.64", "O 147 (GaZn3) 2.54 -3.24 -2.21 -2.13 -2.27 0.79", "O 128 (Ga2Zn) 2.71 5.88 5.25 4.83 5.47 0.25", "O 98 (GaZn3) 2.93 -2.50 -2.73 -2.58 -2.87 0.71", "Ga 31 (4 O) 2.98 -12.1 13.2 13.3 13.9 0.69", "O 111 (Ga2Zn) 3.07 5.25 5.38 5.06 5.54 0.37", "Zn 59 (4 O) 3.15 19.2 20.8 21.0 21.2 0.78", "O 123 (Ga2Zn) 3.16 4.76 4.93 4.54 5.15 0.48", "O 142 (Ga2Zn) 3.47 -5.16 5.34 5.01 5.53 0.88", "Zn 51 (5 O) 3.48 -23.8 -20.6 -21.1 -21.1 0.80", "Zn 40 (4 O) 3.52 21.9 21.8 22.3 22.3 0.28", "O 85 (Ga2Zn) 3.69 3.66 3.93 3.64 4.09 0.96", "O 144 (GaZn2) 3.84 3.69 3.64 -3.40 -3.81 0.99", "Ga 5 (4 O) 3.90 8.4 9.8 9.8 10.0 0.37", "Ga 28 (4 O) 3.91 -7.7 -7.6 -7.6 -8.0 0.51"]}, "run_times": ["r²SCAN ground state, with core levels and field gradients, in VASP, 2 runs (162 to 163 atoms): 503 to 551 s each on 16 vCPUs (AMD EPYC, Intel Xeon).", "LAK ground state, with core levels and field gradients, in VASP (163 atoms): 466 s on 16 vCPUs (Intel Xeon).", "HSE06 ground state, with core levels and field gradients, in VASP (163 atoms): 4,284 s on 16 vCPUs (AMD EPYC)."]}